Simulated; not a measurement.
{"formula": "Ti6CoCu", "space_group": "I4/mmm", "property": "relaxed structure and formation energy", "method": {"name": "r²SCAN", "program": "dft", "known_error": "On magnetic metals in our tests, it missed measured formation enthalpies by 0.08 eV per atom and volumes by 2% on average. Its competing phases and elements may have used any of our builds. Put on one zero, their energies agreed within 0.13 meV per atom in nine of ten, but about one magnetic run in fifty ended in another state."}, "notes": ["A learned potential took the relaxation's first steps, and DFT finished it. No distortion of lower symmetry was looked for, except any that an order of spins or orbitals brings, so the crystal may be unstable against one.", "The hull is built from a list of measured and predicted phases of these elements, in the same method. Most of those were relaxed by a learned potential and then loosely by DFT, which in a few left the potential's cell as it was.", "In our tests the cohesive energies of 22 transition metals missed by 0.4 eV per atom on average, and a compound carries its elements' errors in proportion.", "The states at the Fermi level are averaged over about 0.1 eV.", "A label such as Ti1 counts that element's sites, in the structure's order.", "The formation energy is relative to ω-Ti (lower in r²SCAN than its usual form), ferromagnetic fcc Co (lower in r²SCAN than its usual form) and fcc Cu.", "Our list of phases has no other structure of this formula, so none was compared.", "r²SCAN puts the magnetic metals Cr, Fe and Co too low in energy beside many of their compounds, so one that has been made can seem unstable, most of all where that element is among its competing phases. In our tests, the formation energies of CoSb, Co₂P, Zr₂Co, HfCo₂, FeGe, FeSi and Cr₃Si lay about 0.1 to 0.2 eV per atom above measured ones, but those of Pt's alloys with Cr or Fe (CrPt₃, FePt, FePt₃ and Fe₃Pt) lay about as far below.", "r²SCAN can give a metal moments that are too large, or that the real one lacks, and can choose the wrong order."], "values": {"formation_energy_eV_per_atom": -0.093, "energy_above_hull_meV_per_atom": 53, "cohesive_energy_eV_per_atom": 4.68, "band_gap_eV": 0.0, "states_at_fermi_level_per_eV_per_atom": 0.75, "unenhanced_sommerfeld_coefficient_mJ_per_K2_per_mol_of_atoms": 1.77, "density_g_per_cm3": 5.5, "volume_Å3_per_atom": 15.45, "magnetic_order": "antiferromagnetic", "kind_of_order_is_decided_in_this_method": true, "net_moment_μB_per_formula_unit": 0.0, "dimensions_of_bonding": 3, "is_polar": false, "nearest_neighbours_Å": {"Ti–Co": 2.63, "Ti–Cu": 2.63, "Ti–Ti": 2.85}, "neighbours": {"Ti1": "12 Ti (4 at 2.85, 4 at 2.86 and 4 at 2.95 Å) [cuboctahedron]", "Ti2": "2 Co at 2.63 Å, 2 Cu at 2.63 Å and 9 Ti at 2.85 to 3.20 Å", "Co": "8 Ti at 2.63 Å and 4 Cu at 2.95 Å [distorted cuboctahedron]", "Cu": "8 Ti at 2.63 Å and 4 Co at 2.95 Å [distorted cuboctahedron]"}, "lowest_mixture_of_other_formulas": [{"formula": "Ti2Cu", "space_group": "I4/mmm", "share_of_atoms": 0.375, "formation_energy_eV_per_atom": -0.117, "structure_is_from": "the Materials Project"}, {"formula": "Ti", "share_of_atoms": 0.375}, {"formula": "TiCo", "space_group": "Pm-3m", "share_of_atoms": 0.25, "formation_energy_eV_per_atom": -0.408, "structure_is_from": "the Materials Project"}], "energy_above_that_mixture_meV_per_atom": 53}, "structure": {"cell": {"a": 4.169, "c": 14.222}, "sites": [["Ti", "4e", 0, 0, 0.2495], ["Ti", "8g", 0, 0.5, 0.1125], ["Co", "2a", 0, 0, 0], ["Cu", "2b", 0, 0, 0.5]], "relaxed_in": "r²SCAN", "before_relaxation": {"source": "a calculated one from the Alexandria database", "space_group": "I4/mmm", "cell": {"a": 4.227, "c": 13.793}, "sites": [["Ti", "4e", 0, 0, 0.2498], ["Ti", "8g", 0, 0.5, 0.113], ["Co", "2a", 0, 0, 0], ["Cu", "2b", 0, 0, 0.5]]}}, "run_times": {"relaxation_and_ground_state": ["The learned potential PET-OMat, first guess at the structure, which DFT may not use (8 atoms): 7 s on 4 vCPUs (Intel Xeon).", "r²SCAN single point, 8 runs: from 5 s (8 atoms, 243 k-points, light settings) to 33 s (8 atoms, 800 k-points, spin-polarised) on 4 vCPUs (Intel Xeon), summing to 2.2 min.", "r²SCAN single point, 4 runs (spin-polarised): from 14 s (16 atoms, 144 k-points, light settings) to 83 s (32 atoms, 144 k-points, light settings) on 16 vCPUs (Intel Xeon), summing to 2.5 min.", "r²SCAN relaxation (8 atoms, 400 k-points, spin-polarised, 5 steps): 12 s on 16 vCPUs (AMD EPYC).", "r²SCAN single point with band energies (16 atoms, 392 k-points, bands at 111 k-points, spin-polarised): 42 s on 16 vCPUs (Intel Xeon).", "Together these used 63 vCPU-minutes."]}}